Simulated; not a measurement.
{"formula": "Ir2S3", "space_group": "Pbcn", "property": "relaxed structure and ground state", "method": {"name": "SCAN", "program": "VASP 6.6.1", "in_general": "The crystal is relaxed with density functional theory in VASP, a plane-wave PAW code, using SCAN, a meta-GGA functional, with spin. DFT starts from a learned potential's guess (PET-MAD or PET-OMat) where that lies near the starting structure, and from the starting structure too where the guess goes far. A few collinear magnetic orders are tried wherever a moment survives, and the relaxation keeps the starting symmetry unless such an order lowers it. All this is at 0 K, for perfectly ordered crystals, without zero-point energy, spin–orbit coupling, a Hubbard U or long-range dispersion forces. VASP gives the energies, forces and stresses, and our own optimiser moves the atoms and the cell, with the stress corrected for the finite cutoff."}, "structure": {"cell": {"a": 8.467, "b": 6.001, "c": 6.141}, "sites": [["Ir", "8d", 0.1077, 0.2494, 0.0297], ["S", "4c", 0, 0.5449, 0.25], ["S", "8d", 0.1499, 0.1095, 0.3911]], "relaxed_in": "SCAN", "starting_structure": "a calculated one from the Materials Project", "before_relaxation": {"space_group": "Pbcn", "cell": {"a": 8.514, "b": 6.04, "c": 6.175}, "sites": [["Ir", "8d", 0.108, 0.2492, 0.0296], ["S", "4c", 0, 0.5447, 0.25], ["S", "8d", 0.1501, 0.1094, 0.3911]]}}, "values": {"volume_Å3_per_atom": 15.6, "density_g_per_cm3": 10.23, "formation_energy_eV_per_atom": -0.499, "band_gap_eV": 1.25, "least_direct_gap_eV": 1.32, "magnetic_order": "none"}, "notes_on_the_results": {"notes": ["Relaxed Ir₂S₃: space group Pbcn, 20 atoms in the primitive cell, 15.60 Å³ per atom, 10.23 g/cm³", "Neighbours: Ir has 6 S at 2.30 to 2.41 Å [IrS₆ octahedron, angles 78 to 109°]. S1 has 4 Ir (2 at 2.30 and 2 at 2.41 Å). S2 has 4 Ir at 2.34 to 2.40 Å. The shortest Ir–Ir distance is 3.26 Å.", "Formation energy: −0.499 eV per atom, from fcc Ir (space group Fm-3m) and orthorhombic S₈ (space group Fddd).", "Magnetism: no moments survive from a start with parallel spins.", "Band gap (SCAN): 1.25 eV, indirect, from Γ to a point near k = (0, 0.27, 0). At their nearest, the two edges' k-points lie 0.28 Å⁻¹ apart. The least direct gap is 1.32 eV, at Γ. Here k is in the reciprocal axes of the conventional cell."]}, "run_times": {"this_calculation": ["VASP, SCAN single point (20 atoms, 3×3×3 k-mesh, spin-polarised, light settings): 6.0 min on 4 vCPUs (AMD EPYC).", "VASP, SCAN single point (20 atoms, 72 k-points): 3.3 min on 16 vCPUs (AMD EPYC).", "The learned potential PET-OMat, finite-difference Hessian to precondition DFT's relaxation (20 atoms): 9 s on 4 vCPUs (Intel Xeon).", "VASP, SCAN relaxation (20 atoms, 3×3×3 k-mesh, 4 steps): 5.5 min on 16 vCPUs (AMD EPYC).", "VASP, SCAN single point with band energies (20 atoms, 36 k-points, bands at 118 k-points): 15 min on 16 vCPUs (AMD EPYC).", "Together these used 6.7 vCPU-hours."]}}